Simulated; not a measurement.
{"material": "amorphous SiO₂/largely crystalline HfO₂ with an oxide layer of 75% Pa and 25% Eu", "family": "dipole layers between amorphous silica and largely crystalline hafnia", "design": {"dopant": "Pa", "codopant": "Eu", "share": 25}, "added_cations_1e14_per_cm2": {"Eu": 1.81, "Pa": 5.44}, "method": "Learned potentials made this structure. NEP89 quenched the two films, and PET-MAD relaxed them, and then, with every mass set to 25 u, melted the middle of the stack at 5000 K, held it at 3200 K for 4.5 ps, cooled it to 1400 K in 9 ps and then to 100 K, and relaxed it. r²SCAN in VASP at 420 eV (PAW, Γ point, dipole correction) then relaxed it for up to 12 steps, towards 0.12 eV/Å. Atoms tagged 0 stayed where the potentials put them, and those tagged 2 moved as one body. A threshold shift is the vacuum step of a blank, which is the same stack with a layer of HfO₂, less this stack's. The learned potential is poor for open 4f shells, so it melted Y in place of Eu, and only the DFT relaxation tells the two apart. There Eu is trivalent, with its 4f electrons held in the core, so their levels are left out of the gap. Our DFT code has no PAW file of Eu, Gd or Yb with 4f in the core, so VASP calculated these cells. The undoped ones are our DFT code's.", "check_against_measurements": "This method missed its check: for six elements, differences between mean shifts were 0.32 V off, where 0.25 was allowed and predicting no change gives 0.44. That supports a large change's direction, and not its size. The other quantities are unchecked. No measured shift was compared for Eu. No measured shift was compared for Pa.", "limits": "There is no silicon channel, gate metal or fixed charge, and the layer was put at the interface by hand. The potentials have no explicit long-range electrostatics. PET-MAD's energies favour large dipoles more than r²SCAN's do, so it probably exaggerates differences between layers. The slab's free faces can set its gap. The melt's height is fixed by an assumed volume for each oxide, which the added thickness mostly repeats.", "note": "This is one small glass. Its step scatters from glass to glass by 0.6 to 1.2 V, depending on the layer, so only the mean of many is a prediction. A state's shares are of its weight inside VASP's PAW spheres, and another division would give other shares.", "zero_of_the_shifts": "The blank only adds HfO₂ to HfO₂, which should shift nothing, yet its vacuum step lies 0.26 ± 0.05 V from that of the stack with no layer, for an unknown cause. So the zero of these shifts is unsure by about that much, and those from the blank were mostly more negative than the measured ones.", "threshold_shift_of_all_cells_V": {"mean": -0.34, "standard_error": 0.055, "cells": 128, "mean_from_the_stack_with_no_layer": -0.075}, "r2SCAN": {"vacuum_step_hafnia_less_silica_eV": -1.554, "slab_gap_eV": 2.937, "highest_filled_state_shares": {"Si": 0.0, "O": 0.55, "Hf": 0.01, "Pa": 0.44, "Eu": 0.0}, "lowest_empty_state_shares": {"Si": 0.0, "O": 0.01, "Hf": 0.0, "Pa": 0.98, "Eu": 0.0}, "threshold_shift_V": 0.136, "largest_force_left_eV_per_angstrom": 0.199, "dopants": {"Eu": {"effective_coordination_number": 6.47, "oxygen_bond_angstrom": 2.34, "share_of_its_oxygens_on_Si": 0.57, "share_of_its_oxygens_on_Hf": 0.36}, "Pa": {"effective_coordination_number": 4.78, "oxygen_bond_angstrom": 2.135, "share_of_its_oxygens_on_Si": 0.29, "share_of_its_oxygens_on_Hf": 0.54}}, "Si_O_Si_bridges": 43, "oxygens_on_one_Si": 10, "O_O_bonds": 0}, "structure_from_the_learned_potentials": {"cell_angstrom": [10.5, 10.5, 30.0], "elements": "Si O O Si Si Si Si O O Si Si O Si O O O O O O Si O O Si O O O O Si O Si O Si O O O O O O Si O O O Si O Si O Si Si O Si O Si Si O O Si O O O O O O O Si O Si O O O O O O O O O Hf Hf Hf O O O Hf O Hf O Hf O Hf Hf Hf O O O Hf O O Hf Hf O O Hf Hf O O O Hf O O Hf O O Hf O O O O O Hf Hf O O Hf O O Hf O O Hf Hf O O O O O O O O O O O Hf O O O Pa O Pa O O Pa O O O O O Pa O O Pa Eu Eu O O O O O Pa O O O", "tags": "00011000001101010111011001100101111101110100111110001101111001001010101012121222221222212211211211212121112211121121212211221222211121121121112211111111111111111111111111", "positions_angstrom": [[0.76, 0.581, 6.074], [4.452, 4.374, 8.239], [8.65, 3.185, 6.963], [3.512, 2.344, 11.242], [9.954, 4.695, 10.69], [4.683, 7.5, 6.773], [5.706, 1.906, 6.166], [0.191, 9.733, 6.78], [2.17, 0.05, 5.421], [8.631, 1.666, 6.373], [6.121, 6.868, 10.758], [4.55, 6.815, 10.41], [9.533, 9.768, 7.923], [8.394, 3.482, 16.224], [4.379, 6.017, 6.16], [0.292, 3.436, 11.244], [1.183, 1.844, 6.999], [5.524, 9.061, 16.002], [8.673, 4.767, 11.643], [6.685, 1.527, 13.01], [5.341, 3.475, 5.901], [5.71, 10.064, 9.449], [7.292, 4.459, 12.383], [3.704, 10.429, 7.676], [3.813, 7.754, 8.129], [4.124, 2.558, 12.74], [0.196, 6.128, 10.751], [9.352, 4.511, 7.566], [2.787, 3.875, 6.263], [8.606, 4.726, 15.194], [4.206, 8.718, 5.782], [0.589, 2.056, 11.995], [10.372, 9.934, 9.284], [7.499, 4.512, 14.002], [8.176, 1.124, 13.547], [8.149, 9.954, 10.551], [7.197, 1.58, 5.623], [6.357, 8.329, 11.414], [3.197, 4.377, 9.274], [6.336, 5.646, 11.809], [8.646, 0.603, 7.616], [3.574, 3.89, 10.74], [1.56, 3.396, 7.21], [2.054, 3.38, 8.755], [3.252, 7.193, 9.542], [6.783, 2.94, 12.154], [0.905, 7.443, 11.38], [3.42, 3.022, 14.159], [2.119, 7.984, 10.403], [7.62, 7.162, 7.922], [9.89, 1.242, 5.38], [4.726, 0.668, 8.706], [6.555, 9.831, 10.834], [2.078, 1.662, 11.546], [8.622, 8.436, 7.919], [9.739, 9.935, 10.756], [7.089, 6.772, 9.429], [4.117, 1.478, 9.993], [3.784, 9.694, 12.63], [9.582, 4.357, 9.162], [0.354, 4.46, 6.931], [10.292, 8.639, 11.554], [4.675, 0.869, 5.446], [4.265, 4.461, 6.615], [10.164, 0.744, 11.604], [3.661, 10.243, 6.051], [2.495, 5.811, 9.206], [8.454, 5.859, 7.337], [1.404, 7.064, 12.864], [5.608, 1.663, 7.783], [7.972, 6.001, 15.966], [6.298, 7.531, 7.035], [2.713, 9.668, 16.337], [6.569, 1.682, 24.617], [7.719, 8.187, 20.564], [5.131, 1.681, 23.092], [2.884, 0.696, 17.678], [10.386, 5.176, 23.087], [6.243, 10.43, 22.805], [9.014, 5.175, 24.556], [3.717, 6.936, 22.612], [10.381, 1.68, 23.089], [4.131, 6.85, 19.207], [5.128, 8.682, 23.097], [3.715, 10.434, 22.609], [7.716, 10.429, 24.19], [8.975, 3.421, 22.604], [2.732, 6.97, 20.561], [7.719, 6.929, 24.19], [7.72, 3.426, 24.188], [9.418, 0.305, 19.47], [7.728, 5.76, 19.83], [3.758, 8.686, 24.569], [9.345, 6.861, 20.271], [5.378, 5.206, 20.965], [8.969, 6.931, 22.605], [0.972, 10.365, 20.312], [4.344, 10.333, 20.439], [1.317, 8.681, 24.617], [10.145, 8.861, 21.004], [2.466, 6.931, 24.194], [6.095, 3.412, 20.271], [6.252, 3.429, 22.796], [6.413, 10.453, 19.665], [0.447, 1.72, 21.021], [0.906, 3.62, 20.367], [1.002, 3.428, 22.797], [6.575, 5.177, 24.617], [6.059, 10.276, 17.609], [1.12, 9.965, 18.343], [2.492, 4.747, 19.923], [2.468, 3.429, 24.191], [7.106, 1.524, 17.406], [2.501, 8.982, 20.698], [0.995, 6.931, 22.804], [0.962, 7.041, 19.627], [0.993, 10.432, 22.803], [6.129, 6.968, 19.995], [2.464, 10.432, 24.193], [9.01, 8.681, 24.56], [4.218, 9.632, 18.487], [0.77, 8.056, 17.807], [3.759, 1.681, 24.566], [3.724, 3.427, 22.608], [4.302, 7.767, 17.086], [6.244, 6.932, 22.806], [1.322, 5.178, 24.617], [10.38, 8.682, 23.089], [5.135, 5.178, 23.093], [2.378, 2.636, 17.459], [5.221, 3.61, 18.5], [5.107, 8.538, 21.048], [8.966, 10.432, 22.603], [10.321, 5.131, 20.997], [5.157, 1.744, 20.981], [6.57, 8.68, 24.62], [2.736, 0.942, 19.745], [8.583, 8.896, 14.6], [1.317, 1.684, 24.618], [7.869, 2.757, 19.717], [8.102, 10.071, 20.688], [8.108, 9.818, 17.191], [3.763, 5.18, 24.562], [9.009, 1.676, 24.562], [8.996, 2.02, 18.035], [5.83, 1.512, 14.366], [3.41, 4.545, 17.708], [1.669, 4.916, 16.477], [3.354, 7.553, 14.964], [3.431, 9.872, 14.407], [4.696, 1.16, 16.975], [10.135, 4.892, 14.747], [2.234, 4.148, 13.953], [10.174, 1.273, 16.246], [9.351, 7.538, 18.319], [8.054, 7.974, 16.464], [0.13, 7.638, 15.942], [2.407, 7.095, 17.359], [1.597, 6.336, 14.843], [0.892, 3.014, 15.521], [6.103, 2.832, 16.013], [2.713, 1.671, 14.803], [4.284, 3.715, 15.355], [6.282, 7.854, 18.112], [1.13, 9.784, 14.098], [0.049, 3.323, 18.634], [9.816, 0.064, 14.266], [4.756, 5.852, 16.827], [0.273, 2.089, 13.577], [6.174, 0.429, 11.937]]}, "structure_after_r2SCAN": {"cell_angstrom": [10.5, 10.5, 30.0], "elements": "Si O O Si Si Si Si O O Si Si O Si O O O O O O Si O O Si O O O O Si O Si O Si O O O O O O Si O O O Si O Si O Si Si O Si O Si Si O O Si O O O O O O O Si O Si O O O O O O O O O Hf Hf Hf O O O Hf O Hf O Hf O Hf Hf Hf O O O Hf O O Hf Hf O O Hf Hf O O O Hf O O Hf O O Hf O O O O O Hf Hf O O Hf O O Hf O O Hf Hf O O O O O O O O O O O Hf O O O Pa O Pa O O Pa O O O O O Pa O O Pa Eu Eu O O O O O Pa O O O", "tags": "00011000001101010111011001100101111101110100111110001101111001001010101012121222221222212211211211212121112211121121212211221222211121121121112211111111111111111111111111", "positions_angstrom": [[0.76, 0.581, 6.074], [4.452, 4.374, 8.239], [8.65, 3.185, 6.963], [3.564, 2.333, 11.235], [10.004, 4.857, 10.627], [4.683, 7.5, 6.773], [5.706, 1.906, 6.166], [0.191, 9.733, 6.78], [2.17, 0.05, 5.421], [8.631, 1.666, 6.373], [6.135, 6.946, 10.764], [4.555, 6.947, 10.456], [9.533, 9.768, 7.923], [9.042, 3.64, 15.936], [4.379, 6.017, 6.16], [0.402, 3.678, 11.264], [1.183, 1.844, 6.999], [5.909, 9.315, 15.685], [8.733, 4.964, 11.587], [6.879, 1.62, 12.984], [5.341, 3.475, 5.901], [5.725, 10.096, 9.478], [7.384, 4.564, 12.314], [3.704, 10.429, 7.676], [3.813, 7.754, 8.129], [4.178, 2.424, 12.758], [0.132, 6.345, 10.572], [9.352, 4.511, 7.566], [2.787, 3.875, 6.263], [8.936, 4.961, 14.983], [4.206, 8.718, 5.782], [0.625, 2.234, 11.932], [10.38, 9.987, 9.264], [7.685, 4.632, 13.937], [8.354, 1.09, 13.44], [8.161, 10.095, 10.549], [7.197, 1.58, 5.623], [6.448, 8.39, 11.429], [3.216, 4.362, 9.298], [6.344, 5.7, 11.804], [8.646, 0.603, 7.616], [3.663, 3.881, 10.754], [1.56, 3.396, 7.21], [2.054, 3.38, 8.755], [3.261, 7.237, 9.545], [6.963, 3.018, 12.095], [0.891, 7.623, 11.227], [3.571, 3.131, 14.138], [2.091, 8.123, 10.234], [7.62, 7.162, 7.922], [9.89, 1.242, 5.38], [4.726, 0.668, 8.706], [6.58, 9.907, 10.862], [2.088, 1.765, 11.492], [8.622, 8.436, 7.919], [9.752, 10.11, 10.73], [7.08, 6.799, 9.429], [4.122, 1.482, 9.973], [3.756, 9.812, 12.21], [9.582, 4.357, 9.162], [0.354, 4.46, 6.931], [10.339, 8.837, 11.549], [4.675, 0.869, 5.446], [4.265, 4.461, 6.615], [10.175, 0.98, 11.462], [3.661, 10.243, 6.051], [2.54, 5.81, 9.316], [8.454, 5.859, 7.337], [1.497, 7.147, 12.642], [5.608, 1.663, 7.783], [8.23, 6.086, 15.9], [6.298, 7.531, 7.035], [3.216, 9.872, 16.043], [7.047, 1.923, 24.249], [8.148, 8.448, 20.289], [5.609, 1.922, 22.723], [3.223, 1.037, 17.279], [10.864, 5.417, 22.719], [6.721, 10.671, 22.436], [9.492, 5.416, 24.187], [4.195, 7.177, 22.244], [10.859, 1.921, 22.72], [4.518, 7.098, 18.903], [5.606, 8.923, 22.729], [4.193, 10.675, 22.24], [8.194, 10.67, 23.821], [9.453, 3.662, 22.236], [3.132, 7.216, 20.268], [8.197, 7.169, 23.821], [8.198, 3.666, 23.819], [9.778, 0.464, 19.236], [8.169, 6.068, 19.48], [4.236, 8.927, 24.201], [9.794, 7.126, 19.971], [5.83, 5.465, 20.629], [9.447, 7.172, 22.236], [1.389, 10.59, 19.983], [4.73, 10.571, 20.045], [1.795, 8.922, 24.248], [10.658, 9.046, 20.688], [2.944, 7.172, 23.825], [6.455, 3.645, 19.943], [6.73, 3.67, 22.428], [6.817, 10.707, 19.252], [0.866, 1.971, 20.642], [1.313, 3.845, 19.952], [1.481, 3.669, 22.428], [7.053, 5.418, 24.249], [6.42, 10.604, 17.205], [1.527, 10.211, 18.023], [2.884, 5.049, 19.646], [2.946, 3.669, 23.822], [7.477, 1.842, 17.062], [2.949, 9.225, 20.356], [1.473, 7.171, 22.435], [1.387, 7.276, 19.281], [1.471, 10.672, 22.434], [6.557, 7.232, 19.672], [2.942, 10.673, 23.825], [9.488, 8.922, 24.191], [4.623, 9.865, 18.12], [1.18, 8.313, 17.519], [4.237, 1.922, 24.197], [4.202, 3.668, 22.24], [4.659, 8.1, 16.772], [6.722, 7.172, 22.437], [1.8, 5.419, 24.248], [10.858, 8.922, 22.721], [5.613, 5.419, 22.724], [2.75, 3.034, 17.482], [5.65, 3.968, 18.172], [5.571, 8.815, 20.693], [9.444, 10.672, 22.234], [10.769, 5.366, 20.64], [5.569, 1.966, 20.631], [7.048, 8.921, 24.251], [3.131, 1.154, 19.394], [8.898, 8.886, 14.347], [1.795, 1.925, 24.25], [8.207, 2.891, 19.502], [8.383, 10.334, 20.407], [8.473, 10.103, 16.721], [4.241, 5.42, 24.193], [9.487, 1.916, 24.194], [9.338, 2.135, 17.83], [6.1, 1.816, 14.365], [3.755, 4.938, 17.48], [1.968, 5.211, 16.233], [3.614, 7.805, 14.558], [3.655, 10.059, 14.027], [5.054, 1.529, 16.853], [10.397, 5.282, 14.416], [2.409, 4.23, 13.796], [10.566, 1.35, 16.177], [9.744, 7.889, 18.056], [8.399, 8.13, 16.257], [0.446, 7.884, 15.716], [2.801, 7.342, 17.018], [1.897, 6.566, 14.591], [0.992, 3.316, 15.456], [6.459, 3.373, 15.881], [2.899, 1.864, 14.986], [4.462, 3.952, 15.221], [6.68, 8.103, 17.797], [1.396, 10.02, 13.9], [0.301, 3.598, 18.296], [10.035, 0.171, 14.274], [5.104, 6.154, 16.483], [0.356, 2.218, 13.528], [6.217, 0.502, 11.999]]}, "run_times": ["melt and quench of 2 cells with the learned potential PET-MAD, 64 runs (170 atoms): 2,748 to 5,863 s each on 4 vCPUs (AMD EPYC, Intel Xeon).", "r²SCAN relaxation in VASP, 128 runs (170 atoms): 1,240 to 6,112 s each on 16 vCPUs (AMD EPYC, Intel Xeon).", "HSE06 single point in VASP, 4 runs (170 atoms): 1,778 to 3,280 s each on 16 vCPUs (AMD EPYC)."]}